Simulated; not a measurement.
{"material": "Na(110) on Mo₂C(111) (ζ-Fe₂N structure)", "family": "metal films on conducting carbides and nitrides", "design": {"metal": "Na(110)", "substrate": "Mo2C(111)"}, "interface": "Na(110) on Mo₂C(111) (ζ-Fe₂N structure)", "metal_structure": "bcc", "model": "A clean film on a clean face, at 0 K. It is strained to a common cell with at least six of its atoms to a layer, and never to a smaller one or a multiple of that, even where the two lattices match, so it usually meets the face at many different sites. The work of adhesion is the work to part them, or twice the metal's surface energy if that is less. The contact angle follows from it by the Young–Dupré equation.", "method": "r²SCAN+rVV10 with PAW at 450 eV, in the DFT code. The learned potential PET-MAD searched for the face's reconstruction and the film's placing, and DFT relaxed the lowest that it found, with the ceramic's lower half held and the film's outer layers rigid. There is no dipole correction. Each material's crystal and surface energy, and an insulator's band edges, were calculated once beforehand, and aren't among this design's timed runs.", "check_against_measurements": {"summary": "The work of adhesion was compared with published wetting, mostly read at second hand (Samsonov 1980, Xiao 1996, Nicholas 1998, Frage 2002, and others). Nearly all is of liquid drops, whose works were divided by 0.78, the median ratio of the liquids' measured tensions to the calculated surface energies. Only six pairs on these crystals were scored, too few for a verdict. Changes between Ag, Cu, Co and Ni on TiN were 0.89 J/m² off, against 1.68 for predicting none. The one change of substrate was 2.7 J/m² off, against a single doubtful angle for Co on ZrN, so the least change is supported only for a change of metal. On TiN and TiC, Ag, Cu, Co and Sn came out 0.5 to 1.2 J/m² too high. Pairs that reacted in the laboratory or were disputed were left out, though some are allowed here, such as Co on TiC. The angle was not scored, and the height is unchecked. Those six are all on the rock salt structure. Two that were found later, Cu on Mo₂C and Ag on Ti₂SnC, were missed by 0.1 and 0.2 J/m². The second was calculated to wet fully, so its value is just twice silver's surface energy. The other structures are unchecked, as are films of Sb, Bi and compounds.", "properties": {"work of adhesion": {"bar": "missed, with an error in a change of 1.30 J/m² where at most 0.45 was allowed, on 4 independent changes where 8 were needed", "least_change_taken_as_resolved": "1.5 J/m²"}}}, "caution": "Some of these results are doubtful; see the notes after them.", "work_of_adhesion_J_per_m2": 0.53, "work_to_part_J_per_m2": 1.49, "work_to_part_before_sides_relax_J_per_m2": 1.61, "work_to_part_by_PET_MAD_J_per_m2": 1.14, "given_back_as_sides_relax_J_per_m2": {"film": 0.1, "ceramic": 0.03}, "contact_angle_degrees": 0, "metal_surface_energy_J_per_m2": 0.26, "ceramic_surface_energy_mean_of_both_faces_J_per_m2": 3.09, "first_layer_above_highest_ceramic_atom_angstrom": 1.7, "first_layer_to_nearest_ceramic_atom": {"Na–Mo": {"least_angstrom": 3.04, "mean_angstrom": 3.14, "film_atoms": 8, "film_atoms_near_the_least": 8, "near_means_within_angstrom": 0.35}, "Na–C": {"least_angstrom": 2.52, "mean_angstrom": 2.93, "film_atoms": 8, "film_atoms_near_the_least": 5, "near_means_within_angstrom": 0.35}}, "in_the_top_angstrom_of_a_cell_of_the_bare_face": "3 Mo and 2 C", "area_angstrom2": 98.0, "film_principal_strains": [0.0208, -0.0425], "angle_as_laid_between_film_shortest_in_plane_bond_and_face_shortest_repeat_degrees": 0.0, "k_mesh": [4, 2, 1], "crystals": ["Mo₂C is indexed in Pbcn, with a = 4.718 Å, b = 6.040 Å, c = 5.197 Å, as DFT relaxed it. It started from the Materials Project's entry mp-1552, which PET-MAD relaxed first."], "structure_relaxed_by_PET_MAD": {"cell_angstrom": [[7.02, 0.0, 0.0], [0.677, 13.955, 0.0], [0.0, 0.0, 30.182]], "elements": ["Mo", "Mo", "Mo", "Mo", "Mo", "Mo", "C", "C", "C", "C", "Mo", "Mo", "Mo", "Mo", "C", "C", "C", "C", "Mo", "Mo", "Mo", "Mo", "Mo", "Mo", "Mo", "Mo", "Mo", "Mo", "Mo", "Mo", "C", "C", "C", "C", "Mo", "Mo", "Mo", "Mo", "C", "C", "C", "C", "Mo", "Mo", "Mo", "Mo", "Mo", "Mo", "Mo", "Mo", "Mo", "Mo", "Mo", "Mo", "C", "C", "C", "C", "Mo", "Mo", "Mo", "Mo", "C", "C", "C", "C", "Mo", "Mo", "Mo", "Mo", "Mo", "Mo", "Na", "Na", "Na", "Na", "Na", "Na", "Na", "Na", "Na", "Na", "Na", "Na", "Na", "Na", "Na", "Na", "Na", "Na", "Na", "Na", "Na", "Na", "Na", "Na", "Na", "Na", "Na", "Na", "Na", "Na", "Na", "Na"], "positions_angstrom": [[2.748, 0.836, 5.5], [6.596, 7.814, 5.5], [5.554, 0.463, 6.064], [2.382, 7.441, 6.064], [4.606, 5.487, 6.278], [1.435, 12.465, 6.278], [4.188, 2.102, 6.064], [1.017, 9.079, 6.064], [2.575, 5.328, 6.086], [6.423, 12.306, 6.086], [0.549, 5.262, 6.608], [4.397, 12.239, 6.608], [2.688, 3.382, 6.91], [6.536, 10.36, 6.91], [0.608, 3.217, 6.891], [4.456, 10.195, 6.891], [6.092, 6.743, 7.039], [2.92, 13.72, 7.039], [5.583, 3.144, 7.264], [2.412, 10.121, 7.264], [0.728, 1.204, 7.472], [4.576, 8.181, 7.472], [3.727, 0.91, 8.03], [0.555, 7.887, 8.03], [2.688, 6.031, 8.271], [6.536, 13.009, 8.271], [5.586, 5.739, 8.809], [2.415, 12.717, 8.809], [0.778, 3.809, 9.06], [4.626, 10.786, 9.06], [0.285, 0.193, 9.286], [4.134, 7.17, 9.286], [5.719, 3.682, 9.286], [2.548, 10.659, 9.286], [3.641, 3.549, 9.51], [7.489, 10.526, 9.51], [5.89, 1.663, 9.888], [2.716, 8.638, 9.892], [3.809, 1.519, 10.08], [0.633, 8.497, 10.076], [2.201, 4.969, 10.078], [6.046, 11.951, 10.075], [1.732, 1.377, 10.286], [5.576, 8.359, 10.279], [0.777, 6.436, 10.538], [4.619, 13.413, 10.545], [3.634, 6.143, 11.064], [7.482, 13.127, 11.06], [5.814, 4.274, 11.317], [2.647, 11.25, 11.309], [1.81, 3.944, 11.903], [5.636, 10.925, 11.888], [3.975, 2.013, 12.121], [0.779, 8.995, 12.117], [7.31, 5.402, 12.304], [4.148, 12.373, 12.319], [1.914, 1.92, 12.396], [5.739, 8.902, 12.397], [6.855, 1.793, 12.534], [3.664, 8.773, 12.521], [5.797, 6.866, 12.714], [2.637, 13.834, 12.724], [3.784, 6.822, 13.29], [7.644, 13.794, 13.285], [5.357, 3.126, 13.233], [2.152, 10.094, 13.223], [1.742, 6.643, 13.13], [5.608, 13.615, 13.144], [4.016, 4.728, 13.35], [0.8, 11.695, 13.33], [6.817, 4.35, 13.892], [3.527, 11.376, 13.906], [2.136, 9.019, 15.544], [5.852, 9.503, 14.903], [5.059, 12.836, 16.228], [8.533, 13.273, 15.842], [6.017, 16.16, 15.616], [2.789, 16.247, 14.916], [6.438, 20.268, 15.906], [2.955, 19.465, 16.007], [4.443, 7.696, 18.792], [0.987, 7.4, 18.829], [6.344, 10.761, 18.696], [2.796, 11.07, 18.466], [6.99, 14.418, 18.939], [3.487, 14.691, 18.777], [8.056, 17.731, 18.253], [4.64, 18.042, 18.803], [3.661, 9.239, 21.706], [7.17, 9.239, 21.706], [4.707, 12.728, 21.706], [8.217, 12.728, 21.706], [5.754, 16.216, 21.706], [2.244, 16.216, 21.706], [6.801, 19.705, 21.706], [3.291, 19.705, 21.706], [4.892, 7.494, 24.682], [1.382, 7.494, 24.682], [5.939, 10.983, 24.682], [2.429, 10.983, 24.682], [6.986, 14.472, 24.682], [3.476, 14.472, 24.682], [8.032, 17.961, 24.682], [4.522, 17.961, 24.682]]}, "structure_relaxed_by_DFT": {"cell_angstrom": [[7.02, 0.0, 0.0], [0.677, 13.955, 0.0], [0.0, 0.0, 30.182]], "elements": ["Mo", "Mo", "Mo", "Mo", "Mo", "Mo", "C", "C", "C", "C", "Mo", "Mo", "Mo", "Mo", "C", "C", "C", "C", "Mo", "Mo", "Mo", "Mo", "Mo", "Mo", "Mo", "Mo", "Mo", "Mo", "Mo", "Mo", "C", "C", "C", "C", "Mo", "Mo", "Mo", "Mo", "C", "C", "C", "C", "Mo", "Mo", "Mo", "Mo", "Mo", "Mo", "Mo", "Mo", "Mo", "Mo", "Mo", "Mo", "C", "C", "C", "C", "Mo", "Mo", "Mo", "Mo", "C", "C", "C", "C", "Mo", "Mo", "Mo", "Mo", "Mo", "Mo", "Na", "Na", "Na", "Na", "Na", "Na", "Na", "Na", "Na", "Na", "Na", "Na", "Na", "Na", "Na", "Na", "Na", "Na", "Na", "Na", "Na", "Na", "Na", "Na", "Na", "Na", "Na", "Na", "Na", "Na", "Na", "Na"], "positions_angstrom": [[2.748, 0.836, 5.5], [6.596, 7.814, 5.5], [5.554, 0.463, 6.064], [2.382, 7.441, 6.064], [4.606, 5.487, 6.278], [1.435, 12.465, 6.278], [4.188, 2.102, 6.064], [1.017, 9.079, 6.064], [2.575, 5.328, 6.086], [6.423, 12.306, 6.086], [0.549, 5.262, 6.608], [4.397, 12.239, 6.608], [2.688, 3.382, 6.91], [6.536, 10.36, 6.91], [0.608, 3.217, 6.891], [4.456, 10.195, 6.891], [6.092, 6.743, 7.039], [2.92, 13.72, 7.039], [5.583, 3.144, 7.264], [2.412, 10.121, 7.264], [0.728, 1.204, 7.472], [4.576, 8.181, 7.472], [3.727, 0.91, 8.03], [0.555, 7.887, 8.03], [2.688, 6.031, 8.271], [6.536, 13.009, 8.271], [5.586, 5.739, 8.809], [2.415, 12.717, 8.809], [0.778, 3.809, 9.06], [4.626, 10.786, 9.06], [0.285, 0.193, 9.286], [4.134, 7.17, 9.286], [5.719, 3.682, 9.286], [2.548, 10.659, 9.286], [3.641, 3.549, 9.51], [7.489, 10.526, 9.51], [5.898, 1.663, 9.867], [2.722, 8.639, 9.868], [3.812, 1.524, 10.072], [0.635, 8.501, 10.07], [2.197, 4.968, 10.087], [6.042, 11.946, 10.083], [1.721, 1.391, 10.306], [5.564, 8.363, 10.307], [0.764, 6.429, 10.544], [4.61, 13.409, 10.542], [3.656, 6.157, 11.074], [7.502, 13.126, 11.074], [5.809, 4.295, 11.313], [2.643, 11.267, 11.309], [1.782, 3.984, 11.882], [5.606, 10.961, 11.875], [3.954, 2.039, 12.098], [0.766, 9.012, 12.095], [7.284, 5.416, 12.322], [4.123, 12.4, 12.331], [1.901, 1.957, 12.403], [5.734, 8.935, 12.403], [6.841, 1.825, 12.503], [3.66, 8.802, 12.505], [5.785, 6.89, 12.732], [2.622, 13.861, 12.726], [3.757, 6.845, 13.312], [7.621, 13.821, 13.291], [5.33, 3.132, 13.268], [2.127, 10.094, 13.273], [1.721, 6.695, 13.101], [5.593, 13.666, 13.116], [3.973, 4.726, 13.336], [0.758, 11.695, 13.301], [6.78, 4.359, 13.901], [3.524, 11.365, 13.9], [2.242, 8.991, 15.557], [5.952, 9.508, 14.911], [5.082, 12.821, 16.179], [8.512, 13.318, 15.799], [6.01, 16.119, 15.595], [2.815, 16.276, 14.904], [6.289, 20.284, 15.908], [2.906, 19.481, 15.975], [4.47, 7.692, 18.818], [1.0, 7.394, 18.809], [6.33, 10.769, 18.654], [2.774, 11.069, 18.466], [6.93, 14.394, 18.941], [3.448, 14.694, 18.749], [8.063, 17.7, 18.247], [4.653, 18.048, 18.742], [3.656, 9.244, 21.684], [7.166, 9.244, 21.684], [4.703, 12.733, 21.684], [8.213, 12.733, 21.684], [5.75, 16.222, 21.684], [2.24, 16.222, 21.684], [6.796, 19.711, 21.684], [3.286, 19.711, 21.684], [4.888, 7.5, 24.66], [1.378, 7.5, 24.66], [5.934, 10.989, 24.66], [2.425, 10.989, 24.66], [6.981, 14.478, 24.66], [3.471, 14.478, 24.66], [8.028, 17.966, 24.66], [4.518, 17.966, 24.66]]}, "work_of_adhesion_is_capped": "The calculated work to part is larger than the metal's own work of cohesion, so the work of adhesion is the latter. The work to part is the interface's, and a margin of under about 0.1 J/m² doesn't settle which would break first.", "notes_on_the_results": {"warnings": ["The first layer's atoms have moved sideways against one another by 0.8 Å in rms, so that layer has turned or rearranged under the rest of the film, and the results are for that structure. In PET-MAD this placing takes 1.14 J/m² to part, against a median of 1.14 for all 16."]}, "run_times": ["search of a film's placings with PET-MAD (104 atoms): 90 s on 16 vCPUs (AMD EPYC).", "r²SCAN+rVV10 relaxation of a slab, 5 runs (32 to 104 atoms): 20 to 256 s each on 16 vCPUs (AMD EPYC, Intel Xeon)."]}